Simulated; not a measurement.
{"formula": "YbRh2SiP", "space_group": "I4mm", "property": "relaxed structure and formation energy", "method": {"name": "r²SCAN", "program": "dft", "known_error": "On compounds other than oxides and halides in our tests, it missed measured formation enthalpies by 0.06 eV per atom and volumes by 1.6% on average. Its competing phases and elements may have used any of our builds. Put on one zero, their energies agreed within 0.13 meV per atom in nine of ten, but about one magnetic run in fifty ended in another state."}, "notes": ["A learned potential took the relaxation's first steps, and DFT finished it. No distortion of lower symmetry was looked for, except any that an order of spins or orbitals brings, so the crystal may be unstable against one.", "The values with spin–orbit coupling rest on a further run, with no atom moved. All the others leave it out.", "The hull is built from a list of measured and predicted phases of these elements, in the same method. Most of those were relaxed by a learned potential and then loosely by DFT, which in a few left the potential's cell as it was.", "In our tests the cohesive energies of 22 transition metals missed by 0.4 eV per atom on average, and a compound carries its elements' errors in proportion.", "The states at the Fermi level are averaged over about 0.1 eV.", "Our list of phases has no other structure of this formula, so none was compared.", "r²SCAN binds trivalent Yb too weakly, by about 0.6 eV for each Yb atom beyond its usual error, and divalent YbCl₂ by 0.4, in our tests against measurement. It also puts Yb's filled 4f levels too high, which narrows the gap of a compound of divalent Yb or closes it."], "caution": "Some of these results are doubtful; see the notes after them.", "values": {"formation_energy_eV_per_atom": -1.167, "energy_above_hull_meV_per_atom": 0, "cohesive_energy_eV_per_atom": 5.36, "band_gap_eV": 0.0, "states_at_fermi_level_per_eV_per_atom": 0.6, "unenhanced_sommerfeld_coefficient_mJ_per_K2_per_mol_of_atoms": 1.41, "density_g_per_cm3": 9.27, "volume_Å3_per_atom": 15.69, "magnetic_order": "none", "formation_energy_with_spin_orbit_eV_per_atom": -1.175, "band_gap_with_spin_orbit_eV": 0.0, "states_at_fermi_level_with_spin_orbit_per_eV_per_atom": 1.04, "dimensions_of_bonding": 3, "is_polar": true, "nearest_neighbours_Å": {"Si–P": 2.32, "Rh–Si": 2.38, "Yb–P": 3.04}, "neighbours": {"Yb": "4 P at 3.04 Å, 4 Si at 3.06 Å and 8 Rh (4 at 3.15 and 4 at 3.19 Å) [1 more P at 3.80 Å]", "Rh": "2 Si at 2.38 Å, 2 P at 2.39 Å, 4 Rh at 2.82 Å and 4 Yb (2 at 3.15 and 2 at 3.19 Å)", "Si": "1 P at 2.32 Å, 4 Rh at 2.38 Å and 4 Yb at 3.06 Å", "P": "1 Si at 2.32 Å, 4 Rh at 2.39 Å and 4 Yb at 3.04 Å"}, "shortest_distances_of_other_pairs_Å": {"Yb–Yb": 3.99, "Si–Si": 3.99}, "lowest_mixture_of_other_formulas": [{"formula": "Yb2Rh3P3", "space_group": "Pmmn", "share_of_atoms": 0.533, "formation_energy_eV_per_atom": -1.219, "structure_is_by_analogy": true}, {"formula": "YbRh2Si2", "space_group": "I4/mmm", "share_of_atoms": 0.333, "formation_energy_eV_per_atom": -1.123, "structure_is_from": "the Materials Project"}, {"formula": "RhSi", "space_group": "Pnma", "share_of_atoms": 0.133, "formation_energy_eV_per_atom": -0.846, "structure_is_from": "the Materials Project"}], "energy_above_that_mixture_meV_per_atom": -30}, "structure": {"cell": {"a": 3.99, "c": 9.852}, "sites": [["Yb", "2a", 0, 0, 0], ["Rh", "4b", 0, 0.5, 0.2472], ["Si", "2a", 0, 0, 0.3788], ["P", "2a", 0, 0, 0.6145]], "relaxed_in": "r²SCAN", "before_relaxation": {"source": "a calculated one from the Open Quantum Materials Database", "space_group": "I4mm", "cell": {"a": 4.049, "c": 9.84}, "sites": [["Yb", "2a", 0, 0, 0], ["Rh", "4b", 0, 0.5, 0.2482], ["Si", "2a", 0, 0, 0.3789], ["P", "2a", 0, 0, 0.6189]]}}, "notes_on_the_results": {"notes": ["Through its 4 P, Yb shares edges with 4 Yb, and corners with 4 Yb (Yb–P–Yb 136°). That count leaves out Rh and Si.", "The formation energy is relative to fcc Yb, fcc Rh, diamond Si and black P (measured enthalpies usually start from red P or else from white P, which lies higher).", "The relaxed crystal is itself among the listed phases, one from OQMD.", "No lower state came from starting with parallel or opposed spins.", "Spin–orbit coupling's change in the states at the Fermi level is so large that it may come from a sharp peak in the density of states, and is then unreliable."]}, "run_times": {"relaxation_and_ground_state": ["The learned potential PET-MAD, first guess at the structure, which DFT may not use (5 atoms): 10 s on 4 vCPUs (AMD EPYC).", "r²SCAN single point, 10 runs: from 4 s (5 atoms, 400 k-points, light settings) to 13 s (10 atoms, 196 k-points, spin-polarised, light settings) on 4 vCPUs (AMD EPYC), summing to 70 s.", "r²SCAN single point (10 atoms, 288 k-points, spin-polarised, light settings): 10 s on 16 vCPUs (AMD EPYC).", "r²SCAN relaxation (5 atoms, 512 k-points, 6 steps): 9 s on 4 vCPUs (AMD EPYC).", "r²SCAN single point with band energies (5 atoms, 576 k-points, bands at 284 k-points): 13 s on 4 vCPUs (AMD EPYC).", "r²SCAN single point with density of states (5 atoms, 243 k-points, 1,944-point k-mesh for the density of states): 7 s on 4 vCPUs (AMD EPYC).", "r²SCAN+SOC single point with density of states (5 atoms, 243 k-points, 1,944-point k-mesh for the density of states): 9 s on 16 vCPUs (AMD EPYC).", "Together these used 12 vCPU-minutes."]}}